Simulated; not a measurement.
{"material": "HfSi on BAs(001)", "family": "semiconductors under one contact", "design": {"semiconductor": "BAs", "face": "(001)", "contact": "HfSi"}, "name": "HfSi on BAs(001)", "semiconductor": "BAs", "semiconductor_face": "(001)", "contact": "HfSi", "contact_structure": "FeB type", "contact_space_group": "Pnma", "spin": "none, so any magnetic order is left out", "terminating_element": null, "segregated_element": null, "method": "Periodic cells of alternating semiconductor and contact, each with two interfaces and its own orientation of the contact, which takes the strain. The learned potential PET-MAD chose each cell's endings and arrangement. Our DFT code then relaxed all but the semiconductor's middle in r²SCAN (PAW, 480 eV). A barrier joins r²SCAN's Fermi level to the bulk's HSE06 band edges through the electrostatic potential in that middle, with spin–orbit coupling in the valence edge. It and the interface energy are means of the cell's two interfaces. The interface energy is against the bulk semiconductor and the strained contact, whose strain energy is the learned potential's, at the chemical potentials given, which are in the middle of any range that is left free, and against the pure element for any added atoms. That with no reservoir has each cell at the potentials that favour it least, of those that the two crystals allow. A relaxation has settled once its forces are under 0.12 eV/Å and the next step promises under 0.03 eV, or once they are under 0.35 eV/Å and two steps have gained under 0.03 eV.", "check_against_measurements": {"summary": "The calculated electron barriers were compared with 84 published values, for cleanly laid metals and a few silicides on 16 semiconductors, and their difference between two semiconductors under one contact was 0.42 eV off (root mean square), or 0.38 eV without two partly finished cases. Diamond, SiC, GaN and ZnO were then set aside, as their barriers had been 0.6 to 1.2 eV off in separate checks of changing the contact, and on the other eleven it was 0.30 eV off, against 0.58 eV for predicting none, with barriers that were 0.16 eV too low on average, and nearly 0.4 eV on ZnS, ZnTe and CdTe. The difference between two contacts on one III–V crystal was worse than predicting none, and so was that between two nitrides or other such compounds on Si or Ge. On Ge, counting a later comparison, six of the seven contacts that were calculated under 0.35 eV measure 0.49 to 0.60. The ordered alloys, InAs, GaSb, AlSb, AlP, BP, BAs, BeTe, CdSe, the polar faces of CdS, compound contacts on any of these but Si and Ge, hole barriers, interface energies and the effect of changing the face are unchecked.", "properties": {"electron barrier": {"bar": "missed, with an error in a change of 0.42 eV, against a bar of 0.40 and 1.50 for predicting no change, once two partly finished cases are counted", "least_change_taken_as_resolved": "0.45 eV"}}, "failed": {"a barrier's change between two contacts on one III–V crystal": "an error in a change of 0.22 eV, against a bar of 0.40 and 0.17 for predicting no change", "a barrier's change between two nitrides or other such compounds on Si or Ge": "an error in a change of 0.36 eV, against a bar of 0.40 and 0.26 for predicting no change"}}, "notes": ["with one cell, the barrier is that of the arrangement found, and another search could give a different one", "arsenic's chemical potential is against its layers as r²SCAN relaxed them, which lie much further apart than in grey arsenic", "every interface is clean and at 0 K; the search lets the outer 3 to 4 Å of each crystal mix, which for a reactive metal can take up most or all of the contact, as that may be only 11 Å thick", "the search is short and can miss the lowest arrangement, and the barriers have no image lowering or band bending", "the k-mesh is shifted to leave out the zone's centre, so states at a band's very edge aren't sampled; a negative barrier means that the Fermi level lies in the band, and its size is rough", "VASP supplied the band edges' small steps from the k-mesh to the true extrema, and the spin–orbit shift"], "caution": "Some of these results are doubtful; see the notes after them.", "electron_barrier_eV": 1.18, "hole_barrier_eV": 0.59, "hse06_band_gap_eV": 1.76, "interface_energy_J_per_m2": 0.85, "interface_energy_with_no_reservoir_J_per_m2": 1.53, "values_are": "means over the cells", "cells_without_a_result": 0, "barrier_standard_error_eV": 0.14, "barrier_standard_error_is": "from the 0.14 eV by which such a contact's cells usually scatter", "chemical_potentials_against_the_elements_eV": {"B": -0.1, "As": -0.1, "Hf": -0.86, "Si": -0.86}, "cells": [{"contact_face": "(011)", "contact_strains_percent": [5.0, -1.4], "area_angstrom2": 45.8, "formula": "As36B32Hf20Si16", "electron_barrier_eV": 1.18, "hole_barrier_eV": 0.59, "interface_energy_J_per_m2": 0.85, "rough_electron_barriers_at_the_semiconductors_upper_and_lower_faces_from_the_field_in_its_middle_eV": [1.29, 1.06], "k_mesh": [4, 4, 1], "largest_force_eV_per_angstrom": 0.061, "relaxation_settled": true, "thickest_mixed_layer_angstrom": 0.0, "contact_atoms": 36, "contact_atoms_over_3.6_angstrom_from_the_semiconductors": 24, "structure_from_the_learned_potential": {"lattice_angstrom": [[6.769, 0.0, 0.0], [0.0, 6.769, 0.0], [-2.007, 2.46, 35.11]], "species": ["Hf", "Hf", "Si", "Si", "Si", "Si", "Hf", "Hf", "Hf", "Hf", "As", "As", "As", "As", "B", "B", "B", "B", "As", "As", "As", "As", "B", "B", "B", "B", "As", "As", "As", "As", "B", "B", "B", "B", "As", "As", "As", "As", "B", "B", "B", "B", "As", "As", "As", "As", "B", "B", "B", "B", "As", "As", "As", "As", "B", "B", "B", "B", "As", "As", "As", "As", "B", "B", "B", "B", "As", "As", "As", "As", "B", "B", "B", "B", "As", "As", "As", "As", "Hf", "Hf", "Hf", "Hf", "Si", "Si", "Si", "Si", "Hf", "Hf", "Hf", "Hf", "Si", "Si", "Si", "Si", "Hf", "Hf", "Hf", "Hf", "Si", "Si", "Si", "Si", "Hf", "Hf"], "cartesian_positions_angstrom": [[3.069, 3.886, -13.432], [6.455, 2.885, -13.432], [1.875, 1.44, -12.631], [5.259, 5.333, -12.633], [4.305, 1.928, -11.957], [0.922, 4.845, -11.957], [6.504, 0.444, -11.221], [3.121, 6.328, -11.221], [5.334, 3.782, -10.442], [1.947, 2.994, -10.436], [0.05, 5.356, -9.014], [3.433, 1.409, -9.017], [3.353, 5.001, -8.973], [6.734, 1.767, -8.975], [5.097, 5.04, -7.794], [1.713, 1.73, -7.797], [1.68, 5.071, -7.757], [5.063, 1.7, -7.758], [1.703, 0.018, -6.584], [5.087, 6.755, -6.582], [5.066, 3.384, -6.567], [1.682, 3.387, -6.568], [3.376, 3.405, -5.377], [3.39, 6.784, -5.39], [-0.009, 3.365, -5.378], [0.005, 6.756, -5.391], [3.383, 5.092, -4.186], [3.388, 1.704, -4.189], [0.003, 5.068, -4.19], [-0.001, 1.679, -4.186], [5.077, 1.692, -2.992], [5.077, 5.077, -2.992], [1.692, 1.692, -2.992], [1.692, 5.077, -2.992], [5.077, 3.384, -1.795], [5.077, 6.769, -1.795], [1.692, 3.384, -1.795], [1.692, 6.769, -1.795], [0.0, 6.769, -0.598], [0.0, 3.384, -0.598], [3.384, 6.769, -0.598], [3.384, 3.384, -0.598], [0.0, 1.692, 0.598], [0.0, 5.077, 0.598], [3.384, 1.692, 0.598], [3.384, 5.077, 0.598], [1.692, 5.077, 1.795], [1.692, 1.692, 1.795], [5.077, 5.077, 1.795], [5.077, 1.692, 1.795], [1.692, 6.769, 2.992], [1.692, 3.384, 2.992], [5.077, 6.769, 2.992], [5.077, 3.384, 2.992], [3.386, 3.379, 4.188], [3.386, 6.767, 4.195], [-0.003, 3.383, 4.184], [-0.002, 6.772, 4.183], [3.398, 5.066, 5.385], [3.381, 1.693, 5.4], [0.001, 5.079, 5.369], [-0.01, 1.694, 5.384], [1.69, 5.072, 6.55], [1.671, 1.696, 6.586], [5.098, 5.076, 6.586], [5.078, 1.69, 6.6], [1.682, 6.742, 7.745], [1.675, 3.409, 7.765], [5.1, 3.388, 7.788], [5.073, 6.758, 7.793], [3.37, 3.42, 8.918], [0.027, 6.699, 8.957], [3.337, -0.002, 8.957], [0.022, 3.371, 9.053], [3.454, 1.73, 10.075], [3.375, 5.075, 10.182], [0.144, 1.582, 10.187], [6.635, 5.078, 10.311], [1.858, 3.072, 11.781], [5.175, 2.045, 12.046], [0.744, 6.344, 12.548], [4.298, 5.316, 12.613], [2.952, 0.972, 13.252], [6.46, 3.899, 13.378], [2.032, 4.477, 14.042], [5.433, 0.454, 14.105], [4.2, 2.946, 14.825], [0.869, 1.947, 14.834], [3.158, 6.375, 15.63], [6.555, 5.327, 15.644], [1.988, 3.861, 16.395], [5.377, 1.067, 16.414], [4.363, 4.435, 17.086], [0.987, 0.484, 17.1], [6.588, 2.978, 17.878], [3.195, 1.945, 17.877], [5.482, 6.36, 18.647], [2.1, 5.328, 18.646], [4.317, 3.87, 19.423], [0.93, 1.053, 19.429], [6.695, 4.445, 20.122], [3.312, 0.476, 20.121], [2.137, 2.974, 20.895], [5.521, 1.948, 20.896]]}, "structure_relaxed_in_r2scan": {"lattice_angstrom": [[6.769, 0.0, 0.0], [0.0, 6.769, 0.0], [-2.014, 2.413, 35.203]], "species": ["Hf", "Hf", "Si", "Si", "Si", "Si", "Hf", "Hf", "Hf", "Hf", "As", "As", "As", "As", "B", "B", "B", "B", "As", "As", "As", "As", "B", "B", "B", "B", "As", "As", "As", "As", "B", "B", "B", "B", "As", "As", "As", "As", "B", "B", "B", "B", "As", "As", "As", "As", "B", "B", "B", "B", "As", "As", "As", "As", "B", "B", "B", "B", "As", "As", "As", "As", "B", "B", "B", "B", "As", "As", "As", "As", "B", "B", "B", "B", "As", "As", "As", "As", "Hf", "Hf", "Hf", "Hf", "Si", "Si", "Si", "Si", "Hf", "Hf", "Hf", "Hf", "Si", "Si", "Si", "Si", "Hf", "Hf", "Hf", "Hf", "Si", "Si", "Si", "Si", "Hf", "Hf"], "cartesian_positions_angstrom": [[3.124, 3.888, -13.459], [6.51, 2.88, -13.458], [1.898, 1.435, -12.658], [5.282, 5.334, -12.658], [4.366, 1.893, -12.014], [0.984, 4.877, -12.012], [6.546, 0.453, -11.255], [3.162, 6.317, -11.25], [5.346, 3.74, -10.462], [1.953, 3.031, -10.453], [0.065, 5.322, -9.052], [3.45, 1.446, -9.052], [3.366, 5.007, -8.989], [6.746, 1.759, -8.989], [5.112, 5.027, -7.811], [1.726, 1.74, -7.812], [1.681, 5.083, -7.774], [5.064, 1.684, -7.772], [1.7, 0.022, -6.601], [5.084, 6.745, -6.6], [5.068, 3.372, -6.577], [1.683, 3.395, -6.578], [3.379, 3.402, -5.381], [3.389, 6.779, -5.398], [-0.006, 3.366, -5.381], [0.005, 6.758, -5.398], [3.381, 5.086, -4.19], [3.386, 1.701, -4.193], [0.001, 5.068, -4.193], [-0.003, 1.682, -4.19], [5.077, 1.692, -2.992], [5.077, 5.077, -2.992], [1.692, 1.692, -2.992], [1.692, 5.077, -2.992], [5.077, 3.384, -1.795], [5.077, 6.769, -1.795], [1.692, 3.384, -1.795], [1.692, 6.769, -1.795], [0.0, 6.769, -0.598], [0.0, 3.384, -0.598], [3.384, 6.769, -0.598], [3.384, 3.384, -0.598], [0.0, 1.692, 0.598], [0.0, 5.077, 0.598], [3.384, 1.692, 0.598], [3.384, 5.077, 0.598], [1.692, 5.077, 1.795], [1.692, 1.692, 1.795], [5.077, 5.077, 1.795], [5.077, 1.692, 1.795], [1.692, 6.769, 2.992], [1.692, 3.384, 2.992], [5.077, 6.769, 2.992], [5.077, 3.384, 2.992], [3.388, 3.392, 4.188], [3.387, 6.778, 4.194], [-0.003, 3.391, 4.186], [-0.001, 6.779, 4.181], [3.395, 5.082, 5.385], [3.383, 1.71, 5.396], [0.002, 5.091, 5.371], [-0.005, 1.7, 5.386], [1.691, 5.089, 6.554], [1.679, 1.713, 6.586], [5.097, 5.098, 6.585], [5.079, 1.71, 6.596], [1.694, 6.765, 7.748], [1.681, 3.427, 7.772], [5.103, 3.415, 7.788], [5.075, 6.783, 7.798], [3.382, 3.415, 8.934], [0.036, 6.76, 8.958], [3.345, 0.003, 8.979], [0.015, 3.435, 9.055], [3.414, 1.725, 10.103], [3.397, 5.064, 10.202], [0.102, 1.643, 10.194], [6.708, 5.16, 10.275], [1.844, 2.959, 11.898], [5.139, 2.002, 12.086], [0.734, 6.267, 12.598], [4.223, 5.23, 12.69], [2.949, 0.895, 13.338], [6.428, 3.833, 13.407], [1.999, 4.416, 14.114], [5.401, 0.394, 14.125], [4.16, 2.911, 14.87], [0.844, 1.869, 14.894], [3.14, 6.313, 15.684], [6.528, 5.287, 15.676], [1.962, 3.802, 16.464], [5.35, 1.02, 16.458], [4.375, 4.386, 17.135], [0.987, 0.414, 17.151], [6.574, 2.93, 17.923], [3.194, 1.879, 17.921], [5.498, 6.316, 18.698], [2.123, 5.268, 18.704], [4.312, 3.815, 19.482], [0.926, 1.008, 19.486], [6.734, 4.405, 20.166], [3.353, 0.418, 20.17], [2.157, 2.921, 20.94], [5.546, 1.909, 20.94]]}}], "notes_on_the_results": {"notes": ["in cell 1 the two interfaces together are rich in the semiconductor's anions, as the search could choose among a face's endings and add atoms; a real contact with fewer to draw on could have another barrier", "the search could add or remove atoms at the chemical potentials given, as if from a reservoir, and the interface energy includes what that gained; had the two crystals been their only source, with pure elements left over, the same cells would give 1.53 J/m², or less if those elements reacted in turn"]}, "run_times": ["structure search with the learned potential PET-MAD, 2 runs (104 to 167 atoms): 535 to 604 s each on 16 vCPUs (AMD EPYC, Intel Xeon).", "r²SCAN relaxation in our DFT code (104 atoms): 99 s on 16 vCPUs (AMD EPYC).", "r²SCAN single point in our DFT code (104 atoms): 311 s on 16 vCPUs (AMD EPYC)."]}